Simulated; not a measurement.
{"formula": "MgCdPu2O8", "space_group": "Cmmm", "property": "altermagnetism and spin splitting", "method": {"name": "r²SCAN+U (U = 1 eV on Pu)", "program": "dft", "known_error": "Its classing of a given order agreed with a second analysis for all 137 antiferromagnets in our tests, so it is as sure as the calculated order and structure."}, "notes": ["The values leave out spin–orbit coupling.", "The remaining notes are on the crystal's structure and ground state.", "The moments on plutonium are the spins alone, without the orbital moment, which opposes the spin and is usually as large or larger. The real moments on plutonium, and their order, may be quite different, or they may vanish.", "r²SCAN+U can choose the wrong magnetic order, or give one to a crystal that really has none."], "caution": "The crystal's structure or ground state is in some doubt; see the notes after the results.", "values": {"is_altermagnet": false, "largest_spin_moment_within_a_sphere_μB": 1.98}, "structure": {"cell": {"a": 6.613, "b": 6.822, "c": 6.969}, "sites": [["Mg", "2a", 0, 0, 0], ["Cd", "2d", 0, 0, 0.5], ["Pu", "4l", 0, 0.5, 0.2446], ["O", "4i", 0, 0.3048, 0], ["O", "4j", 0, 0.3157, 0.5], ["O", "8o", 0.2129, 0, 0.2345]], "relaxed_in": "r²SCAN+U (U = 1 eV on Pu)", "starting_structure": "a calculated one from the Alexandria database"}, "ground_state": {"method": "r²SCAN+U", "program": "dft", "energy_above_hull_meV_per_atom": 80, "magnetic_order": "antiferromagnetic"}, "notes_on_the_results": {"notes": ["In the calculated order, spins are parallel out to 3.56 Å, and opposed in half of the Pu–Pu pairs at 4.75 Å and in half at 5.85 Å. The real crystal's pattern can be another.", "It isn't an altermagnet, since a translation takes one spin's atoms to the other's, which makes the two spins' bands the same at every k-point. None of the orders that were searched is one.", "The remaining notes are on the crystal's structure and ground state.", "An order of the f orbitals strains the crystal by up to 0.7% and shifts atoms by up to 0.06 Å, which is averaged out in the structure that is given."]}}